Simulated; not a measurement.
{"formula": "CaC2S2O6F6", "space_group": "R-3", "property": "band gap under pressure", "method": {"name": "r²SCAN+rVV10, from cells of slightly less and more volume with the shape and atoms relaxed, at 0 K", "program": "dft", "known_error": "In our tests of r²SCAN on nine mostly stiff crystals without moments, the gap's dE/d ln V was on average 1.0 eV from the measured one and its dE/dP 7 meV per GPa, though a soft crystal's error per GPa can be many times that."}, "notes": ["Its molecules, chains or layers are only weakly bound to one another, so the modulus, and any slope per GPa, is rough.", "The remaining notes are on the crystal's structure and ground state.", "The gap in r²SCAN+rVV10 is typically 20 to 30% too narrow, by our tests."], "values": {"gap_slope_with_pressure_meV_per_GPa": 290, "gap_slope_with_log_volume_eV": -2.02, "least_direct_gap_slope_with_log_volume_eV": -4.03, "hydrostatic_bulk_modulus_GPa": 7.0}, "structure": {"cell": {"a": 5.236, "c": 31.18}, "sites": [["Ca", "3a", 0, 0, 0], ["C", "6c", 0, 0, 0.2182], ["S", "6c", 0, 0, 0.2773], ["O", "18f", 0.0536, 0.4098, 0.3778], ["F", "18f", 0.0325, 0.254, 0.204]], "relaxed_in": "r²SCAN+rVV10", "starting_structure": "a calculated one from the Materials Cloud three-dimensional crystals database, as copied in the data set Massive Atomic Diversity"}, "ground_state": {"method": "r²SCAN+rVV10", "program": "dft", "energy_above_hull_meV_per_atom": 152, "band_gap_eV": 7.31, "magnetic_order": "none"}, "notes_on_the_results": {"notes": ["With 2% less and more volume (steps of 0.02 in ln V), and the shape and atoms relaxed, the pressure changes by +0.15 and −0.13 GPa, which is a bulk modulus of 7.0 GPa. Each 1% of volume changes a by 0.53% and c by −0.06%.", "The r²SCAN+rVV10 gap changes by +40 meV when squeezed and by −41 meV when stretched, so dE/d ln V is −2.02 eV and dE/dP is 290.0 meV per GPa.", "The least direct gap changes by +82 meV when squeezed and by −80 meV when stretched, so its dE/d ln V is −4.03 eV and its dE/dP is 579.4 meV per GPa."]}, "run_times": {"this_property": ["r²SCAN+rVV10 relaxation in a fixed cell, 7 runs (17 atoms, 196 k-points): from 7 s (1 step) to 24 s (7 steps) on 16 vCPUs (AMD EPYC), summing to 1.8 min.", "r²SCAN+rVV10 single point with band energies, 3 runs (17 atoms, 49 k-points, bands at 27 k-points): 4 to 6 s each on 16 vCPUs (AMD EPYC), summing to 16 s.", "Together these used 33 vCPU-minutes."]}}